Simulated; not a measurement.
{"formula": "PON", "space_group": "I2_12_12_1", "property": "second-order optical susceptibility", "method": {"name": "r²SCAN perturbation theory to third order, for the electrons at low frequency with the ions held", "program": "The DFT code, with our own scripts for the figures over directions", "known_error": "In our tests on 17 crystals with gaps over 1.5 eV in r²SCAN, a main entry was typically 15% from the one measured with infrared light and at worst 3 times it, in NaNO₂, and small entries were far rougher."}, "notes": ["The response has local fields but no excitons, and keeps r²SCAN's own gap, which is about 5.8 eV on its k-mesh, though a mesh can miss the band edges.", "d is half of χ⁽²⁾, in Voigt's notation with x, y and z along a, b and c. Symmetry, and Kleinman's at low frequency, gives the entries that aren't listed, and all change sign in the inverted crystal.", "A powder's d is Kurtz and Perry's root mean square over orientations, which ignores phase matching. The largest d is a size, without its sign.", "The remaining notes are on the crystal's structure and ground state.", "The gap in r²SCAN is typically 20 to 30% too narrow, by our tests."], "structure": {"cell": {"a": 4.449, "b": 4.777, "c": 7.024}, "sites": [["P", "4c", 0, 0.25, 0.1391], ["O", "4b", 0.25, 0.3749, 0], ["N", "4a", 0.144, 0, 0.25]], "relaxed_in": "r²SCAN", "starting_structure": "a calculated one from the Materials Project"}, "values": {"powder_d_pm_per_V": 2.07, "largest_d_with_pump_and_harmonic_polarised_alike_pm_per_V": 2.83, "light_polarised_for_that_d": "at θ = 55° from z and φ = 45° from x", "d_pm_per_V": {"d14": -2.45}, "refractive_indices_for_light_polarised": {"along a": 1.678, "along b": 1.816, "along c": 1.733}, "miller_ratio_pm_per_V": 0.244}, "ground_state": {"method": "r²SCAN", "program": "dft", "energy_above_hull_meV_per_atom": 0, "magnetic_order": "none"}, "notes_on_the_results": {"notes": ["Miller's ratio is the powder's d over the cube of the mean linear susceptibility. The run bounds its own numerical error at 0.01 pm/V in an entry of d."]}, "run_times": {"this_property": ["r²SCAN DFPT Raman tensors and χ⁽²⁾ with their ground state (6 atoms, 4×4×4 k-mesh, further k-points of its own for the field's response): 5 s on 16 vCPUs (Intel Xeon 6975P-C)."]}}